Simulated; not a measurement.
{"formula": "Co2Ni4Cu", "space_group": "R-3m", "property": "magnetic moments under pressure", "method": {"name": "r²SCAN, from cells of slightly less and more volume with the shape and atoms relaxed, at 0 K", "program": "dft", "known_error": "In our tests of r²SCAN on three strongly magnetic metals, the net moment's fall with pressure was within 12% of the measured one in two of them, but three times too small in YFe₂, and in 29 crystals whose d ln m/d ln V was 1 or more, another meta-GGA found no magnetic order in half, and typically differed by a factor of two in the rest."}, "notes": ["The remaining notes are on the crystal's structure and ground state.", "r²SCAN puts the magnetic metals Cr, Fe and Co too low in energy beside many of their compounds, so one that has been made can seem unstable, most of all where that element is among its competing phases.", "r²SCAN can give a metal moments that are too large, or that the real one lacks, and can choose the wrong order."], "caution": "The crystal's structure or ground state is in some doubt; see the notes after the results.", "values": {"log_moment_slope_with_log_volume": 0.61, "hydrostatic_bulk_modulus_GPa": 209}, "structure": {"cell": {"a": 2.463, "c": 42.763}, "sites": [["Co", "6c", 0, 0, 0.4289], ["Ni", "6c", 0, 0, 0.1429], ["Ni", "6c", 0, 0, 0.2846], ["Cu", "3a", 0, 0, 0]], "relaxed_in": "r²SCAN", "starting_structure": "a calculated one from the Alexandria database"}, "ground_state": {"method": "r²SCAN", "program": "dft", "energy_above_hull_meV_per_atom": 31, "magnetic_order": "ferromagnetic", "kind_of_order_is_decided_in_this_method": false}, "notes_on_the_results": {"notes": ["With 2% less and more volume (steps of 0.02 in ln V), and the shape and atoms relaxed, in the same magnetic order, the pressure changes by +4.40 and −3.95 GPa, which is a bulk modulus of 209 GPa. Each 1% of volume changes a by 0.31% and c by 0.38%.", "The integral of the spin density's size, which is 1.10 μB per atom, changes by −1.12% when squeezed and by +1.30% when stretched, so d ln m/d ln V is 0.61. The net moment changes by −0.061 and +0.078 μB per formula unit.", "The remaining notes are on the crystal's structure and ground state.", "The magnetic order is undecided, since the lowest states are too close to rank with confidence."]}, "run_times": {"this_property": ["r²SCAN relaxation in a fixed cell, 5 runs (7 atoms, 1,323 k-points, spin-polarised): from 19 s (1 step) to 25 s (3 steps) on 16 vCPUs (AMD EPYC), summing to 1.8 min."]}}